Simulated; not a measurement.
{"formula": "La2MnC4", "space_group": "Ibam", "property": "plasma frequency and Fermi velocity", "method": {"name": "r²SCAN", "program": "The DFT code and BoltzTraP2 26.3.1", "known_error": "In our tests on 28 metals, its plasma frequencies missed the measured ones by 13% in the median and were mostly too high, most of all in the magnets Fe and FeSn, at 1.7 and 2.6 times the measured."}, "notes": ["BoltzTraP2 interpolated the bands from 407 irreducible k-points. The sums over the Fermi surface are at 300 K, without spin–orbit coupling. The plasma frequency is Drude's, unscreened. All electrons are taken to have one mean free path λ, which isn't calculated. Correlations that make electrons heavier are left out.", "These are the figures of the magnetic order that is given, and can change much with that order.", "The remaining notes are on the crystal's structure and ground state.", "r²SCAN can give a metal moments that are too large, or that the real one lacks, and can choose the wrong order."], "values": {"plasma_frequency_eV": 1.68, "rms_fermi_velocity_1e5_m_per_s": 2.06, "resistivity_times_mean_free_path_1e-16_ohm_m2": 38.3, "lowest_plasma_frequency_eV": 1.45, "highest_plasma_frequency_eV": 2.05, "resistivity_times_mean_free_path_along_best_axis_1e-16_ohm_m2": 27.4, "resistivity_times_mean_free_path_along_worst_axis_1e-16_ohm_m2": 47.8}, "structure": {"cell": {"a": 7.779, "b": 10.439, "c": 5.432}, "sites": [["La", "8j", 0.1624, 0.3539, 0], ["Mn", "4a", 0, 0, 0.25], ["C", "8j", 0.1698, 0.0808, 0], ["C", "8j", 0.1644, 0.6179, 0]], "relaxed_in": "r²SCAN", "starting_structure": "a calculated one from the Open Quantum Materials Database"}, "ground_state": {"method": "r²SCAN", "program": "dft", "energy_above_hull_meV_per_atom": 66, "magnetic_order": "antiferromagnetic"}, "notes_on_the_results": {"notes": ["The plasma frequency is 2.05 eV along a, 1.48 along b and 1.45 along c, with a root mean square of 1.68. On their own k-mesh, these sums have 0.40 states per eV and atom at the Fermi level.", "The resistivity times λ is 27.4 × 10⁻¹⁶ Ω m² along a, 47.8 along b and 47.8 along c, with a harmonic mean of 38.3."]}, "run_times": {"this_property": ["r²SCAN single point with band energies, 5 runs (14 atoms, 540 k-points, spin-polarised): from 26 s (bands at 71 k-points) to 1.8 min (bands at 320 k-points) on 16 vCPUs, summing to 6.3 min.", "BoltzTraP2, band interpolation and Boltzmann transport, 3 runs (14 atoms): from 4 s (10 bands, 71 irreducible k-points) to 4 s (10 bands, 407 irreducible k-points) on 4 vCPUs (AMD EPYC), summing to 12 s.", "Together these used 1.7 vCPU-hours."]}}